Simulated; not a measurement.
{"formula": "Mg2GeO4", "space_group": "Imma", "property": "point defect", "of": {"defect": "N on O's site", "site": ["O", "8i", 0.2221, 0.25, 0.0007]}, "method": {"name": "HSE06 supercell at one k-point, with the atoms held where r²SCAN left them after a search in PBEsol, and corrected for its size", "program": "VASP 6.6.1, with our DFT code for the band gap and the permittivities, and pydefect 0.10.1 for the correction"}, "notes": ["Only the nearest neighbours are listed, so longer bonds may be left out.", "The remaining notes are on the crystal's structure and ground state.", "The gap in r²SCAN is typically 20 to 30% too narrow, by our tests."], "caution": "Some of these results are doubtful; see the notes after them.", "values": {"host_band_gap_eV": 4.93, "stable_charges": null, "transition_levels": [{"charges": "+1/0", "above_valence_band_eV": null, "below_conduction_band_eV": null}, {"charges": "0/-1", "above_valence_band_eV": 2.56, "below_conduction_band_eV": 2.37}]}, "structure": {"cell": {"a": 5.891, "b": 5.871, "c": 8.355}, "sites": [["Mg", "4c", 0.25, 0.25, 0.25], ["Mg", "4e", 0, 0.25, 0.6396], ["Ge", "4a", 0, 0, 0], ["O", "8h", 0, 0.0141, 0.2208], ["O", "8i", 0.2221, 0.25, 0.0007]], "relaxed_in": "r²SCAN", "starting_structure": "a guess, made by putting other elements into another crystal's structure, and relaxing or resizing it with learned potentials"}, "ground_state": {"method": "r²SCAN", "program": "our DFT code", "energy_above_hull_meV_per_atom": 52, "magnetic_order": "none"}, "notes_on_the_results": {"notes": ["Charges from +1 to −1 were calculated, in a supercell of 84 atoms whose images lie 10.2 Å apart. There, at one mean-value k-point, away from Γ, VASP relaxed ten defect structures with PBEsol, and then, with r²SCAN, the best at each charge that the defect held. A relaxation stops, often at its first step in the second functional, once it is predicted to gain under 4 meV more in the first or 8 meV in the second, and that gain is counted. One that runs out of steps may have up to 50 meV left. The size correction (after Kumagai and Oba) uses a static permittivity of 7.1 to 12.8 by axis. Of two sites it is on the one that is lowest at a charge of −1, by 0.98 eV in PBEsol. Its other charges were started only there, and on another site its levels may differ.", "VASP then ran HSE06 on three of the defect's structures and on the perfect cell, with the atoms held. Those are the states that were stable in r²SCAN or might become so, and the hybrid hasn't tested any other charge. The valence-band top is the perfect cell's highest level, moved by r²SCAN's step from its k-point to the true top, and the gap of 4.9 eV is HSE06's by our DFT code.", "The study in r²SCAN has these doubts. At a charge of +1, but for the move of the valence-band top to HSE06's, holes are bound hardly more deeply than in the perfect crystal, if at all, and may lie on the host. So that charge isn't counted. Whether a charge more positive than 0 is stable isn't known, since that turns on an energy that this method can't give. The hybrid ran only on its structures, so a level beside a charge of +1 isn't settled here either.", "As the Fermi level rises through the gap, the defect's charge seems to go from +1 to 0, then −1. (+1/0) isn't settled, and came out 0.01 eV above the valence-band top and 4.91 eV below the conduction-band bottom. (0/−1) lies 2.56 eV above the valence-band top and 2.37 eV below the conduction-band bottom.", "Counting from the valence-band top, the study from r²SCAN's energies, in the same gap, has (+1/0) at 0.38 eV; (0/−1) at 2.66 eV. Not all of that study's levels are settled.", "At a charge of −1, it has 2 Ge at 1.89 Å and 2 Mg at 2.00 to 2.08 Å, where O had 2 Ge at 1.97 Å and 2 Mg at 2.01 to 2.09 Å. At a charge of 0, with one unpaired electron and 75% of the atoms' spin on one N, it has 2 Ge at 1.97 Å and 2 Mg at 2.08 to 2.28 Å, where O had 2 Ge at 1.97 Å and 2 Mg at 2.01 to 2.09 Å. At a charge of +1, it has 2 Ge at 1.98 Å and 2 Mg at 2.12 to 2.43 Å, where O had 2 Ge at 1.97 Å and 2 Mg at 2.01 to 2.09 Å.", "HSE06 often makes so wide a gap too narrow, by a few tenths of an eV or, in the widest, by over 2 eV, so levels may lie further from one edge or both than is given, and one just inside the true gap may be missed.", "The remaining notes are on the crystal's structure and ground state.", "The crystal lies 52 meV per atom above another structure of this formula, a measured one (COD 9010486) in space group Fd-3m."], "on_the_method": {"known_error": "Only two deep acceptors' levels were checked, which were 0.06 and 0.13 eV deeper than measured."}}, "run_times": {"this_property": ["Our DFT code, r²SCAN single point (14 atoms, 72 k-points): 4 s on 4 vCPUs (AMD EPYC).", "Our DFT code, HSE06 single point with band energies (14 atoms, 48 k-points, bands at 2 k-points): 36 s on 16 vCPUs (AMD EPYC).", "Our DFT code, r²SCAN single point with band energies (14 atoms, 5×5×5 k-mesh, bands at 4 k-points): 5 s on 4 vCPUs (AMD EPYC).", "Our DFT code, r²SCAN DFPT Γ-point phonons, permittivity and Born charges with their ground state (14 atoms, 72 k-points, further k-points of its own for the field's response): 20 s on 16 vCPUs (AMD EPYC).", "pydefect, finite-size charge corrections, 11 runs: 2 s each on 4 vCPUs, summing to 22 s.", "Its runs, timed or not, include those on the perfect crystal, and the semilocal search for the defect's structures."]}}